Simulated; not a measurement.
{"material": "TaNi₂Ga on BeTe(110)", "family": "metallic compounds on III–V and II–VI semiconductors", "design": {"semiconductor": "BeTe", "face": "(110)", "contact": "TaNi2Ga"}, "name": "TaNi₂Ga on BeTe(110)", "semiconductor": "BeTe", "semiconductor_face": "(110)", "contact": "TaNi2Ga", "contact_structure": "relaxed from COD 1522471", "contact_space_group": "Fm-3m", "spin": "none, so any magnetic order is left out", "terminating_element": null, "segregated_element": null, "method": "Periodic cells of alternating semiconductor and contact, each with two interfaces and its own orientation of the contact, which takes the strain. The learned potential PET-MAD chose each cell's endings and arrangement. Our DFT code then relaxed all but the semiconductor's middle in r²SCAN (PAW, 480 eV). A barrier joins r²SCAN's Fermi level to the bulk's HSE06 band edges through the electrostatic potential in that middle, with spin–orbit coupling in the valence edge. It and the interface energy are means of the cell's two interfaces. The interface energy is against the bulk semiconductor and the strained contact, whose strain energy is the learned potential's, at the chemical potentials given, which are in the middle of any range that is left free, and against the pure element for any added atoms. That with no reservoir has each cell at the potentials that favour it least, of those that the two crystals allow. A relaxation has settled once its forces are under 0.12 eV/Å and the next step promises under 0.03 eV, or once they are under 0.35 eV/Å and two steps have gained under 0.03 eV.", "check_against_measurements": {"summary": "This method failed its comparison with measurements on such contacts. Against 47 published barriers of cleanly laid contacts on III–V crystals, nearly all pure metals and two on an antimony-covered face, it was 0.30 eV off (root mean square), and 0.19 eV too low on average. The difference between two contacts on one crystal was 0.22 eV off, which is worse than the 0.17 eV of predicting none, though the difference between two semiconductors under one metal did beat that. These compounds, the ordered alloys and interface energies are unchecked. So these values are this method's, and aren't known to be a real contact's.", "properties": {}}, "notes": ["every interface is clean and at 0 K; the search lets the outer 3 to 4 Å of each crystal mix, which for a reactive metal can take up most or all of the contact, as that may be only 11 Å thick", "the search is short and can miss the lowest arrangement, and the barriers have no image lowering or band bending", "the k-mesh is shifted to leave out the zone's centre, so states at a band's very edge aren't sampled; a negative barrier means that the Fermi level lies in the band, and its size is rough", "VASP supplied the band edges' small steps from the k-mesh to the true extrema, and the spin–orbit shift", "the comparison with measurements above has no II–VI crystal; in a separate one, electron barriers on ZnS, ZnTe and CdTe were nearly 0.4 eV too low"], "caution": "Some of these results are doubtful; see the notes after them.", "electron_barrier_eV": 1.75, "hole_barrier_eV": 0.66, "hse06_band_gap_eV": 2.41, "interface_energy_J_per_m2": 0.99, "interface_energy_with_no_reservoir_J_per_m2": 1.39, "values_are": "means over the cells", "cells_without_a_result": 0, "barrier_standard_error_eV": 0.28, "barrier_standard_error_is": "from these cells' scatter", "chemical_potentials_against_the_elements_eV": {"Be": -0.47, "Te": -0.47, "Ta": -0.49, "Ni": -0.25, "Ga": -0.49}, "cells": [{"contact_face": "(110)", "contact_strains_percent": [-4.4, -4.4], "area_angstrom2": 45.3, "formula": "Be24Ga12Ni24Ta12Te28", "electron_barrier_eV": 2.3, "hole_barrier_eV": 0.1, "interface_energy_J_per_m2": 0.6, "k_mesh": [4, 4, 1], "largest_force_eV_per_angstrom": 0.087, "relaxation_settled": true, "thickest_mixed_layer_angstrom": 0.0, "contact_atoms": 48, "contact_atoms_over_3.6_angstrom_from_the_semiconductors": 36, "structure_from_the_learned_potential": {"lattice_angstrom": [[4.002, 5.66, 0.0], [-4.002, 5.66, 0.0], [-0.027, 5.673, 41.313]], "species": ["Ta", "Ta", "Ga", "Ga", "Ni", "Ni", "Ni", "Ni", "Ni", "Ni", "Ni", "Ni", "Ga", "Ga", "Ta", "Ta", "Te", "Te", "Te", "Te", "Be", "Be", "Te", "Te", "Be", "Be", "Be", "Be", "Te", "Te", "Te", "Te", "Be", "Be", "Te", "Te", "Be", "Be", "Te", "Te", "Be", "Be", "Te", "Te", "Be", "Be", "Te", "Te", "Be", "Be", "Te", "Te", "Be", "Be", "Te", "Te", "Be", "Be", "Te", "Te", "Be", "Be", "Be", "Be", "Te", "Te", "Te", "Te", "Ta", "Ta", "Ga", "Ga", "Ni", "Ni", "Ni", "Ni", "Ni", "Ni", "Ni", "Ni", "Ga", "Ga", "Ta", "Ta", "Ni", "Ni", "Ta", "Ta", "Ni", "Ni", "Ga", "Ga", "Ni", "Ni", "Ta", "Ta", "Ni", "Ni", "Ga", "Ga"], "cartesian_positions_angstrom": [[2.023, 4.433, -18.456], [-1.978, 4.433, -18.456], [-1.98, 7.268, -18.367], [2.022, 7.268, -18.367], [0.021, 5.944, -18.141], [0.022, 0.283, -18.141], [0.021, 8.585, -18.117], [0.021, 2.924, -18.118], [2.025, 3.114, -16.296], [-1.978, 3.114, -16.296], [-1.978, 5.747, -16.31], [2.024, 5.747, -16.31], [0.024, 10.094, -16.103], [0.024, 4.434, -16.104], [0.022, 7.256, -16.001], [0.023, 1.596, -16.002], [-1.979, 7.298, -14.094], [2.023, 7.298, -14.094], [0.004, 4.346, -12.105], [0.005, 10.006, -12.102], [2.005, 3.046, -11.794], [-1.996, 3.046, -11.793], [2.003, 7.076, -10.0], [-1.996, 7.076, -10.002], [0.002, 5.648, -10.047], [0.002, 11.311, -10.046], [2.002, 8.497, -8.005], [-2.0, 8.496, -8.006], [0.001, 9.914, -8.009], [0.002, 4.253, -8.007], [-2.001, 7.075, -6.004], [2.001, 7.075, -6.004], [-4.002, 5.66, -6.004], [0.0, 5.66, -6.004], [0.0, 9.905, -4.002], [0.0, 4.245, -4.002], [-2.001, 8.49, -4.002], [-2.001, 2.83, -4.002], [-2.001, 7.075, -2.001], [2.001, 7.075, -2.001], [0.0, 0.0, -2.001], [0.0, 5.66, -2.001], [0.0, 9.905, 0.0], [0.0, 4.245, 0.0], [2.001, 2.83, 0.0], [-2.001, 2.83, 0.0], [-2.001, 7.075, 2.001], [2.001, 7.075, 2.001], [-4.002, 5.66, 2.001], [0.0, 5.66, 2.001], [0.0, 9.905, 4.002], [0.0, 4.245, 4.002], [2.001, 2.83, 4.002], [-2.001, 2.83, 4.002], [-2.001, 7.075, 6.004], [2.001, 7.075, 6.004], [-4.002, 5.66, 6.004], [0.0, 5.66, 6.004], [-0.002, 9.9, 7.998], [-0.001, 4.239, 7.998], [1.998, 8.473, 8.04], [-2.004, 8.472, 8.041], [-0.005, 0.205, 9.792], [-0.005, 5.866, 9.792], [1.997, 7.17, 10.099], [-2.006, 7.171, 10.101], [-0.006, 4.47, 12.098], [-0.005, 10.13, 12.098], [-2.007, 4.424, 14.012], [1.996, 4.424, 14.012], [1.996, 7.267, 14.124], [-2.006, 7.267, 14.124], [-0.006, 2.918, 14.312], [-0.006, 8.578, 14.312], [-0.004, 5.942, 14.299], [-0.004, 0.282, 14.299], [-2.008, 5.754, 16.125], [1.994, 5.754, 16.125], [-2.009, 3.118, 16.158], [1.994, 3.118, 16.158], [-0.007, 4.439, 16.377], [-0.007, 10.099, 16.377], [-0.007, 1.604, 16.461], [-0.007, 7.264, 16.461], [-0.006, 2.998, 18.748], [-0.006, 8.658, 18.748], [1.996, 4.479, 18.423], [-2.006, 4.479, 18.423], [-0.006, 5.946, 18.776], [-0.006, 0.286, 18.776], [1.995, 7.3, 18.466], [-2.007, 7.3, 18.467], [1.996, 5.832, 20.57], [-2.006, 5.831, 20.571], [-0.005, 1.648, 20.901], [-0.005, 7.308, 20.901], [-2.006, 3.114, 20.544], [1.996, 3.115, 20.544], [-0.005, 4.469, 20.852], [-0.005, 10.13, 20.851]]}, "structure_relaxed_in_r2scan": {"lattice_angstrom": [[4.002, 5.66, 0.0], [-4.002, 5.66, 0.0], [-0.025, 5.489, 41.312]], "species": ["Ta", "Ta", "Ga", "Ga", "Ni", "Ni", "Ni", "Ni", "Ni", "Ni", "Ni", "Ni", "Ga", "Ga", "Ta", "Ta", "Te", "Te", "Te", "Te", "Be", "Be", "Te", "Te", "Be", "Be", "Be", "Be", "Te", "Te", "Te", "Te", "Be", "Be", "Te", "Te", "Be", "Be", "Te", "Te", "Be", "Be", "Te", "Te", "Be", "Be", "Te", "Te", "Be", "Be", "Te", "Te", "Be", "Be", "Te", "Te", "Be", "Be", "Te", "Te", "Be", "Be", "Be", "Be", "Te", "Te", "Te", "Te", "Ta", "Ta", "Ga", "Ga", "Ni", "Ni", "Ni", "Ni", "Ni", "Ni", "Ni", "Ni", "Ga", "Ga", "Ta", "Ta", "Ni", "Ni", "Ta", "Ta", "Ni", "Ni", "Ga", "Ga", "Ni", "Ni", "Ta", "Ta", "Ni", "Ni", "Ga", "Ga"], "cartesian_positions_angstrom": [[2.015, 4.347, -18.493], [-1.977, 4.346, -18.495], [-1.983, 7.227, -18.307], [2.021, 7.225, -18.298], [0.018, 5.87, -18.206], [0.02, 0.195, -18.199], [0.019, 8.588, -17.948], [0.019, 2.916, -17.945], [2.019, 3.107, -16.253], [-1.983, 3.109, -16.252], [-1.984, 5.679, -16.359], [2.019, 5.676, -16.356], [0.018, 10.061, -16.012], [0.018, 4.402, -16.02], [0.018, 7.161, -15.984], [0.017, 1.498, -15.98], [-1.983, 7.333, -14.063], [2.018, 7.334, -14.062], [0.009, 4.354, -12.085], [0.008, 10.014, -12.086], [2.01, 3.05, -11.785], [-1.992, 3.051, -11.785], [2.007, 7.088, -9.992], [-1.996, 7.088, -9.992], [0.006, 5.674, -10.025], [0.006, 11.334, -10.025], [2.004, 8.504, -7.992], [-1.998, 8.504, -7.992], [0.003, 9.919, -8.012], [0.003, 4.259, -8.012], [-2.001, 7.075, -6.004], [2.001, 7.075, -6.004], [-4.002, 5.66, -6.004], [0.0, 5.66, -6.004], [0.0, 9.905, -4.002], [0.0, 4.245, -4.002], [-2.001, 8.49, -4.002], [-2.001, 2.83, -4.002], [-2.001, 7.075, -2.001], [2.001, 7.075, -2.001], [0.0, 0.0, -2.001], [0.0, 5.66, -2.001], [0.0, 9.905, 0.0], [0.0, 4.245, 0.0], [2.001, 2.83, 0.0], [-2.001, 2.83, 0.0], [-2.001, 7.075, 2.001], [2.001, 7.075, 2.001], [-4.002, 5.66, 2.001], [0.0, 5.66, 2.001], [0.0, 9.905, 4.002], [0.0, 4.245, 4.002], [2.001, 2.83, 4.002], [-2.001, 2.83, 4.002], [-2.001, 7.075, 6.004], [2.001, 7.075, 6.004], [-4.002, 5.66, 6.004], [0.0, 5.66, 6.004], [-0.001, 9.892, 7.994], [-0.001, 4.232, 7.994], [2.0, 8.478, 8.025], [-2.002, 8.478, 8.025], [-0.001, 0.191, 9.787], [-0.002, 5.851, 9.788], [1.999, 7.151, 10.088], [-2.003, 7.154, 10.088], [-0.004, 4.438, 12.066], [-0.006, 10.098, 12.066], [-2.006, 4.262, 13.987], [1.996, 4.264, 13.99], [1.996, 7.162, 14.034], [-2.006, 7.164, 14.043], [-0.005, 2.783, 14.351], [-0.005, 8.442, 14.35], [-0.005, 5.864, 14.259], [-0.005, 0.205, 14.258], [-2.006, 5.662, 15.97], [1.996, 5.675, 15.973], [-2.006, 2.963, 16.202], [1.996, 2.978, 16.211], [-0.006, 4.323, 16.318], [-0.004, 9.983, 16.316], [0.0, 1.448, 16.471], [-0.011, 7.108, 16.471], [-0.005, 3.129, 18.662], [-0.006, 8.784, 18.66], [1.997, 4.659, 18.361], [-2.008, 4.656, 18.362], [-0.006, 6.076, 18.892], [-0.004, 0.42, 18.892], [1.996, 7.411, 18.483], [-2.007, 7.411, 18.494], [1.996, 5.982, 20.638], [-2.007, 5.957, 20.644], [0.002, 1.825, 20.969], [-0.014, 7.485, 20.97], [-2.007, 3.217, 20.408], [1.996, 3.237, 20.404], [-0.004, 4.58, 20.798], [-0.007, 10.24, 20.792]]}}, {"contact_face": "(100)", "contact_strains_percent": [1.4, -4.4], "area_angstrom2": 68.0, "formula": "Be39Ga16Ni42Ta16Te39", "electron_barrier_eV": 1.5, "hole_barrier_eV": 0.91, "interface_energy_J_per_m2": 1.47, "k_mesh": [6, 2, 1], "largest_force_eV_per_angstrom": 0.095, "relaxation_settled": true, "thickest_mixed_layer_angstrom": 0.0, "contact_atoms": 74, "contact_atoms_over_3.6_angstrom_from_the_semiconductors": 43, "structure_from_the_learned_potential": {"lattice_angstrom": [[0.0, 5.66, 0.0], [-12.007, 0.0, 0.0], [-5.0, -0.042, 39.492]], "species": ["Ni", "Ni", "Ni", "Ni", "Ni", "Ni", "Ni", "Ni", "Ga", "Ga", "Ta", "Ta", "Ga", "Ta", "Ta", "Ga", "Ni", "Ni", "Ni", "Ni", "Ni", "Ni", "Ni", "Ni", "Be", "Ni", "Be", "Be", "Te", "Te", "Te", "Te", "Te", "Te", "Be", "Be", "Be", "Be", "Be", "Be", "Te", "Te", "Te", "Te", "Te", "Te", "Be", "Be", "Be", "Te", "Te", "Te", "Be", "Be", "Be", "Te", "Te", "Te", "Be", "Be", "Be", "Te", "Te", "Te", "Be", "Be", "Be", "Te", "Te", "Te", "Be", "Be", "Be", "Te", "Te", "Te", "Be", "Be", "Be", "Te", "Te", "Te", "Be", "Be", "Be", "Te", "Te", "Te", "Be", "Be", "Be", "Be", "Be", "Be", "Te", "Te", "Te", "Te", "Te", "Te", "Be", "Be", "Ni", "Be", "Ni", "Ni", "Ni", "Ni", "Ni", "Ni", "Ni", "Ni", "Ga", "Ta", "Ta", "Ga", "Ta", "Ta", "Ga", "Ga", "Ni", "Ni", "Ni", "Ni", "Ni", "Ni", "Ni", "Ni", "Ga", "Ga", "Ga", "Ga", "Ta", "Ta", "Ta", "Ta", "Ni", "Ni", "Ni", "Ni", "Ni", "Ni", "Ni", "Ni", "Ga", "Ga", "Ga", "Ga", "Ta", "Ta", "Ta", "Ta"], "cartesian_positions_angstrom": [[-5.376, 3.036, -16.861], [-5.378, 0.297, -16.863], [-2.689, 3.16, -16.483], [-2.678, 0.176, -16.486], [-11.37, 3.151, -16.85], [-8.624, 3.086, -16.545], [-11.371, 0.178, -16.838], [-8.617, 0.241, -16.544], [-7.008, 4.49, -15.328], [-0.89, 4.488, -15.325], [-1.0, 1.662, -15.287], [-6.871, 1.666, -15.224], [-10.09, 1.655, -15.166], [-4.204, 4.509, -15.05], [-10.077, 4.491, -15.043], [-4.054, 1.668, -14.896], [-8.418, 0.364, -13.773], [-11.666, 0.38, -13.656], [-8.467, 2.934, -13.763], [-11.61, 2.904, -13.63], [-2.314, 3.17, -13.819], [-2.315, 0.15, -13.793], [-5.812, 0.149, -13.53], [-5.837, 3.205, -13.519], [-9.985, 1.629, -12.606], [-10.011, 4.537, -12.558], [-1.178, 1.684, -12.539], [-7.103, 1.675, -12.48], [-3.943, 4.42, -12.165], [-7.604, 4.471, -11.955], [-0.396, 4.462, -11.888], [-6.025, 1.479, -10.079], [-1.977, 1.469, -10.069], [-9.994, 1.381, -10.053], [-3.996, 5.746, -10.017], [-7.966, 5.726, -9.754], [-0.016, 5.73, -9.748], [-10.002, 2.813, -8.011], [-5.991, 2.839, -8.006], [-2.018, 2.845, -8.011], [-4.005, 4.272, -8.05], [-8.003, 4.197, -7.944], [0.004, 4.196, -7.941], [-2.001, 1.415, -6.004], [-10.006, 1.415, -6.004], [-6.004, 1.415, -6.004], [0.0, 0.0, -6.004], [-8.005, 0.0, -6.004], [-4.002, 0.0, -6.004], [0.0, 4.245, -4.002], [-8.005, 4.245, -4.002], [-4.002, 4.245, -4.002], [-10.006, 2.83, -4.002], [-6.004, 2.83, -4.002], [-2.001, 2.83, -4.002], [-10.006, 1.415, -2.001], [-6.004, 1.415, -2.001], [-2.001, 1.415, -2.001], [-8.005, 0.0, -2.001], [-4.002, 0.0, -2.001], [0.0, 0.0, -2.001], [-8.005, 4.245, 0.0], [-4.002, 4.245, 0.0], [0.0, 4.245, 0.0], [-6.004, 2.83, 0.0], [-2.001, 2.83, 0.0], [-10.006, 2.83, 0.0], [-6.004, 1.415, 2.001], [-2.001, 1.415, 2.001], [-10.006, 1.415, 2.001], [-4.002, 0.0, 2.001], [0.0, 0.0, 2.001], [-8.005, 0.0, 2.001], [-4.002, 4.245, 4.002], [0.0, 4.245, 4.002], [-8.005, 4.245, 4.002], [-2.001, 2.83, 4.002], [-10.006, 2.83, 4.002], [-6.004, 2.83, 4.002], [-2.001, 1.415, 6.004], [-10.006, 1.415, 6.004], [-6.004, 1.415, 6.004], [0.0, 0.0, 6.004], [-8.005, 0.0, 6.004], [-4.002, 0.0, 6.004], [-4.006, 4.198, 7.946], [-8.005, 4.199, 7.942], [-12.017, 4.269, 8.046], [-1.995, 2.834, 8.009], [-10.028, 2.844, 8.012], [-6.004, 2.812, 8.012], [-8.019, 5.734, 9.747], [-3.974, 5.724, 9.759], [-0.003, 5.732, 10.015], [-5.994, 1.388, 10.051], [-2.029, 1.468, 10.082], [-9.991, 1.458, 10.065], [-8.407, 4.462, 11.875], [-3.62, 4.459, 11.953], [0.046, 4.388, 12.156], [-3.113, 1.638, 12.484], [-9.192, 1.642, 12.531], [-6.021, 4.396, 12.571], [-6.002, 1.761, 12.59], [-1.832, 5.763, 13.529], [-10.323, 5.761, 13.777], [-1.838, 3.161, 13.515], [-7.681, 2.897, 13.648], [-10.348, 3.111, 13.82], [-4.435, 2.915, 13.787], [-7.636, 0.358, 13.642], [-4.468, 0.345, 13.761], [-0.066, 1.62, 14.884], [-6.084, 4.455, 15.062], [-0.211, 4.462, 15.042], [-6.114, 1.626, 15.14], [-2.878, 1.618, 15.232], [-9.029, 1.612, 15.284], [-8.914, 4.445, 15.317], [-3.042, 4.451, 15.316], [-4.649, 3.0, 16.554], [-4.648, 0.246, 16.553], [-7.372, 0.17, 16.846], [-7.375, 3.069, 16.847], [-10.718, 3.106, 16.498], [-1.374, 3.036, 16.847], [-10.715, 0.131, 16.497], [-1.374, 0.204, 16.85], [-5.881, 4.453, 18.262], [-3.067, 1.622, 18.187], [0.082, 4.451, 18.325], [-9.02, 1.621, 18.188], [-9.153, 4.45, 18.137], [-5.892, 1.622, 18.314], [-3.086, 4.451, 18.162], [0.166, 1.619, 18.214], [-4.455, 0.121, 19.92], [-1.496, 3.006, 19.563], [-10.44, 0.271, 19.92], [-7.543, 3.129, 19.563], [-7.549, 0.116, 19.565], [-4.46, 3.122, 19.92], [-1.504, 0.238, 19.563], [-10.449, 2.974, 19.92], [-5.977, 1.618, 21.284], [-2.83, 4.452, 21.22], [-0.068, 1.62, 21.289], [-8.946, 4.452, 21.231], [-8.784, 1.624, 21.283], [-6.138, 4.449, 21.315], [-2.885, 1.622, 21.237], [-0.052, 4.452, 21.289]]}, "structure_relaxed_in_r2scan": {"lattice_angstrom": [[0.0, 5.66, 0.0], [-12.007, 0.0, 0.0], [-5.007, -0.061, 39.556]], "species": ["Ni", "Ni", "Ni", "Ni", "Ni", "Ni", "Ni", "Ni", "Ga", "Ga", "Ta", "Ta", "Ga", "Ta", "Ta", "Ga", "Ni", "Ni", "Ni", "Ni", "Ni", "Ni", "Ni", "Ni", "Be", "Ni", "Be", "Be", "Te", "Te", "Te", "Te", "Te", "Te", "Be", "Be", "Be", "Be", "Be", "Be", "Te", "Te", "Te", "Te", "Te", "Te", "Be", "Be", "Be", "Te", "Te", "Te", "Be", "Be", "Be", "Te", "Te", "Te", "Be", "Be", "Be", "Te", "Te", "Te", "Be", "Be", "Be", "Te", "Te", "Te", "Be", "Be", "Be", "Te", "Te", "Te", "Be", "Be", "Be", "Te", "Te", "Te", "Be", "Be", "Be", "Te", "Te", "Te", "Be", "Be", "Be", "Be", "Be", "Be", "Te", "Te", "Te", "Te", "Te", "Te", "Be", "Be", "Ni", "Be", "Ni", "Ni", "Ni", "Ni", "Ni", "Ni", "Ni", "Ni", "Ga", "Ta", "Ta", "Ga", "Ta", "Ta", "Ga", "Ga", "Ni", "Ni", "Ni", "Ni", "Ni", "Ni", "Ni", "Ni", "Ga", "Ga", "Ga", "Ga", "Ta", "Ta", "Ta", "Ta", "Ni", "Ni", "Ni", "Ni", "Ni", "Ni", "Ni", "Ni", "Ga", "Ga", "Ga", "Ga", "Ta", "Ta", "Ta", "Ta"], "cartesian_positions_angstrom": [[-5.408, 3.05, -16.812], [-5.411, 0.219, -16.822], [-2.715, 3.09, -16.617], [-2.708, 0.182, -16.627], [-11.452, 3.066, -16.72], [-8.614, 3.068, -16.626], [-11.458, 0.192, -16.717], [-8.611, 0.198, -16.621], [-7.02, 4.461, -15.316], [-1.003, 4.453, -15.32], [-1.085, 1.621, -15.277], [-6.912, 1.632, -15.242], [-10.059, 1.633, -15.162], [-4.15, 4.483, -15.072], [-10.06, 4.468, -15.051], [-4.075, 1.627, -14.908], [-8.415, 0.359, -13.747], [-11.676, 0.374, -13.69], [-8.448, 2.894, -13.734], [-11.663, 2.884, -13.672], [-2.378, 3.085, -13.808], [-2.328, 0.111, -13.708], [-5.804, 0.124, -13.535], [-5.813, 3.149, -13.564], [-10.014, 1.636, -12.649], [-10.029, 4.471, -12.631], [-1.132, 1.675, -12.514], [-7.069, 1.652, -12.48], [-3.975, 4.366, -12.14], [-7.615, 4.47, -11.966], [-0.397, 4.48, -11.913], [-6.05, 1.452, -10.049], [-1.971, 1.458, -10.051], [-9.999, 1.385, -10.022], [-4.003, 5.737, -10.038], [-7.992, 5.713, -9.771], [-0.008, 5.734, -9.779], [-10.004, 2.815, -8.012], [-5.998, 2.844, -8.014], [-2.011, 2.85, -8.019], [-4.007, 4.27, -8.04], [-8.009, 4.206, -7.944], [0.007, 4.21, -7.95], [-2.001, 1.415, -6.004], [-10.006, 1.415, -6.004], [-6.004, 1.415, -6.004], [0.0, 0.0, -6.004], [-8.005, 0.0, -6.004], [-4.002, 0.0, -6.004], [0.0, 4.245, -4.002], [-8.005, 4.245, -4.002], [-4.002, 4.245, -4.002], [-10.006, 2.83, -4.002], [-6.004, 2.83, -4.002], [-2.001, 2.83, -4.002], [-10.006, 1.415, -2.001], [-6.004, 1.415, -2.001], [-2.001, 1.415, -2.001], [-8.005, 0.0, -2.001], [-4.002, 0.0, -2.001], [0.0, 0.0, -2.001], [-8.005, 4.245, 0.0], [-4.002, 4.245, 0.0], [0.0, 4.245, 0.0], [-6.004, 2.83, 0.0], [-2.001, 2.83, 0.0], [-10.006, 2.83, 0.0], [-6.004, 1.415, 2.001], [-2.001, 1.415, 2.001], [-10.006, 1.415, 2.001], [-4.002, 0.0, 2.001], [0.0, 0.0, 2.001], [-8.005, 0.0, 2.001], [-4.002, 4.245, 4.002], [0.0, 4.245, 4.002], [-8.005, 4.245, 4.002], [-2.001, 2.83, 4.002], [-10.006, 2.83, 4.002], [-6.004, 2.83, 4.002], [-2.001, 1.415, 6.004], [-10.006, 1.415, 6.004], [-6.004, 1.415, 6.004], [0.0, 0.0, 6.004], [-8.005, 0.0, 6.004], [-4.002, 0.0, 6.004], [-4.007, 4.208, 7.942], [-7.995, 4.215, 7.95], [-12.011, 4.263, 8.037], [-1.997, 2.841, 8.016], [-10.012, 2.849, 8.021], [-6.001, 2.82, 8.011], [-8.004, 5.742, 9.782], [-3.994, 5.719, 9.771], [0.002, 5.719, 10.035], [-5.994, 1.405, 10.024], [-2.04, 1.44, 10.051], [-9.981, 1.45, 10.051], [-8.396, 4.486, 11.9], [-3.613, 4.447, 11.957], [0.034, 4.334, 12.142], [-3.062, 1.592, 12.48], [-9.149, 1.624, 12.52], [-6.027, 4.309, 12.63], [-6.014, 1.734, 12.653], [-1.82, 5.697, 13.52], [-10.31, 5.688, 13.684], [-1.782, 3.065, 13.581], [-7.72, 2.853, 13.674], [-10.415, 2.994, 13.842], [-4.397, 2.858, 13.745], [-7.626, 0.34, 13.689], [-4.452, 0.316, 13.738], [-0.073, 1.556, 14.923], [-6.055, 4.412, 15.05], [-0.15, 4.424, 15.075], [-6.058, 1.587, 15.16], [-2.907, 1.555, 15.237], [-9.092, 1.55, 15.28], [-9.015, 4.386, 15.318], [-3.018, 4.395, 15.315], [-4.599, 2.999, 16.617], [-4.597, 0.146, 16.613], [-7.449, 0.125, 16.715], [-7.438, 3.012, 16.722], [-10.73, 3.028, 16.627], [-1.424, 2.996, 16.812], [-10.723, 0.113, 16.645], [-1.426, 0.15, 16.828], [-5.988, 4.401, 18.235], [-3.063, 1.574, 18.235], [-0.009, 4.398, 18.335], [-9.057, 1.569, 18.205], [-9.082, 4.397, 18.214], [-5.987, 1.569, 18.232], [-3.06, 4.404, 18.252], [0.006, 1.574, 18.302], [-4.554, 0.154, 19.837], [-1.556, 2.979, 19.754], [-10.523, 0.159, 19.837], [-7.509, 2.989, 19.678], [-7.512, 0.148, 19.685], [-4.552, 2.984, 19.838], [-1.554, 0.164, 19.754], [-10.524, 2.986, 19.839], [-6.064, 1.569, 21.335], [-3.02, 4.401, 21.308], [-0.059, 1.573, 21.339], [-8.993, 4.401, 21.232], [-8.972, 1.576, 21.257], [-6.087, 4.397, 21.334], [-3.015, 1.57, 21.316], [-0.054, 4.403, 21.319]]}}, {"contact_face": "(110)", "contact_strains_percent": [-4.4, -4.4], "area_angstrom2": 68.0, "formula": "Be35Ga18Ni37Ta18Te39", "electron_barrier_eV": 1.43, "hole_barrier_eV": 0.98, "interface_energy_J_per_m2": 0.9, "k_mesh": [4, 4, 1], "largest_force_eV_per_angstrom": 0.119, "relaxation_settled": true, "thickest_mixed_layer_angstrom": 0.2, "contact_atoms": 73, "contact_atoms_over_3.6_angstrom_from_the_semiconductors": 52, "structure_from_the_learned_potential": {"lattice_angstrom": [[4.002, 5.66, 0.0], [-8.005, 5.66, 0.0], [-0.368, 2.982, 41.179]], "species": ["Ga", "Ga", "Ga", "Ni", "Ni", "Ni", "Ni", "Ta", "Ta", "Ta", "Ni", "Ni", "Ni", "Ni", "Ni", "Ta", "Ta", "Ga", "Ni", "Ga", "Ga", "Ta", "Ni", "Ni", "Be", "Be", "Ni", "Te", "Te", "Te", "Te", "Te", "Te", "Be", "Be", "Be", "Be", "Be", "Be", "Te", "Te", "Te", "Te", "Te", "Te", "Be", "Be", "Be", "Te", "Te", "Te", "Be", "Be", "Be", "Te", "Te", "Te", "Be", "Be", "Be", "Te", "Te", "Te", "Be", "Be", "Be", "Te", "Te", "Te", "Be", "Be", "Be", "Te", "Te", "Te", "Be", "Be", "Be", "Te", "Te", "Te", "Be", "Be", "Be", "Te", "Te", "Te", "Be", "Be", "Be", "Be", "Be", "Be", "Te", "Te", "Te", "Te", "Te", "Te", "Ta", "Ta", "Ta", "Ni", "Ni", "Ni", "Ga", "Ni", "Ni", "Ga", "Ga", "Ni", "Ni", "Ni", "Ni", "Ni", "Ni", "Ni", "Ga", "Ga", "Ga", "Ta", "Ta", "Ta", "Ni", "Ni", "Ni", "Ta", "Ta", "Ta", "Ga", "Ga", "Ga", "Ni", "Ni", "Ni", "Ni", "Ni", "Ni", "Ta", "Ta", "Ta", "Ga", "Ga", "Ga", "Ni", "Ni", "Ni"], "cartesian_positions_angstrom": [[-3.998, 4.294, -16.742], [-5.287, 8.204, -16.588], [1.064, 6.206, -16.238], [-2.018, 2.782, -16.573], [-3.318, 6.836, -16.737], [-0.872, 7.624, -16.648], [-5.788, 5.947, -16.745], [-0.04, 1.298, -16.583], [-1.581, 5.199, -16.014], [-2.635, 9.304, -16.24], [3.027, 4.752, -15.953], [0.599, 3.786, -16.318], [2.372, 6.732, -14.412], [-6.533, 7.679, -14.561], [-4.221, 8.45, -14.362], [-3.611, 2.912, -14.447], [-4.579, 5.839, -14.538], [-2.14, 7.259, -14.302], [-0.002, 6.04, -13.931], [-0.725, 3.169, -14.328], [-7.459, 5.565, -14.201], [1.842, 4.382, -13.839], [-2.138, 4.963, -13.484], [-2.064, 9.5, -13.504], [1.419, 7.11, -12.486], [-5.528, 7.681, -12.551], [-0.723, 7.705, -12.275], [-4.114, 4.502, -12.025], [-0.159, 4.484, -11.84], [-4.095, 9.724, -11.876], [-6.036, 7.036, -10.131], [2.022, 7.066, -10.06], [-1.987, 7.156, -10.021], [-4.024, 11.295, -9.927], [-3.974, 5.771, -9.852], [-0.027, 5.793, -9.764], [-6.004, 8.471, -8.04], [-2.0, 2.846, -8.011], [-1.993, 8.495, -8.001], [-3.996, 4.242, -7.994], [-4.006, 9.883, -7.98], [0.009, 4.21, -7.958], [-2.001, 7.075, -6.004], [-6.004, 7.075, -6.004], [-2.001, 1.415, -6.004], [-4.002, 5.66, -6.004], [-8.005, 5.66, -6.004], [0.0, 5.66, -6.004], [-4.002, 4.245, -4.002], [-4.002, 9.905, -4.002], [0.0, 4.245, -4.002], [-2.001, 8.49, -4.002], [-6.004, 8.49, -4.002], [-2.001, 2.83, -4.002], [-2.001, 7.075, -2.001], [-6.004, 7.075, -2.001], [-2.001, 1.415, -2.001], [-4.002, 5.66, -2.001], [-8.005, 5.66, -2.001], [0.0, 5.66, -2.001], [-4.002, 4.245, 0.0], [-4.002, 9.905, 0.0], [0.0, 4.245, 0.0], [-2.001, 8.49, 0.0], [-6.004, 8.49, 0.0], [-2.001, 2.83, 0.0], [-2.001, 7.075, 2.001], [-6.004, 7.075, 2.001], [-2.001, 1.415, 2.001], [-4.002, 5.66, 2.001], [-8.005, 5.66, 2.001], [0.0, 5.66, 2.001], [-4.002, 4.245, 4.002], [-4.002, 9.905, 4.002], [0.0, 4.245, 4.002], [-2.001, 8.49, 4.002], [-6.004, 8.49, 4.002], [-2.001, 2.83, 4.002], [-2.001, 7.075, 6.004], [-6.004, 7.075, 6.004], [-2.001, 1.415, 6.004], [-4.002, 5.66, 6.004], [-8.005, 5.66, 6.004], [0.0, 5.66, 6.004], [-4.002, 4.224, 7.999], [-4.006, 9.892, 8.0], [-0.003, 4.23, 8.005], [-2.008, 8.469, 8.055], [-6.006, 8.47, 8.055], [-2.002, 2.801, 8.066], [-3.999, 6.049, 9.513], [-0.005, 0.393, 9.518], [-0.003, 6.057, 9.521], [-6.001, 7.162, 10.138], [-2.005, 7.174, 10.148], [1.999, 7.164, 10.166], [-1.749, 10.208, 13.807], [-0.56, 6.432, 13.914], [0.46, 2.47, 13.748], [-1.338, 8.296, 15.866], [-6.532, 6.448, 15.729], [0.187, 4.436, 15.691], [-5.708, 8.792, 15.554], [-4.478, 4.988, 16.05], [-3.374, 9.728, 15.764], [-3.858, 7.272, 16.012], [0.737, 6.869, 16.202], [-1.907, 5.828, 16.071], [-2.647, 3.509, 15.972], [2.679, 5.494, 15.838], [-0.759, 2.091, 16.051], [-2.582, 7.787, 18.288], [-1.079, 4.091, 17.77], [-3.904, 11.607, 17.825], [-0.127, 8.686, 18.073], [-5.311, 6.77, 18.18], [1.348, 5.032, 18.039], [-2.013, 10.145, 17.972], [0.803, 2.61, 17.848], [-0.633, 6.381, 18.231], [-4.61, 9.212, 17.832], [-3.248, 5.369, 18.172], [2.094, 7.439, 18.299], [-4.928, 5.025, 20.174], [-5.833, 8.759, 19.891], [0.574, 6.676, 20.463], [-6.906, 6.562, 20.221], [-0.039, 4.22, 20.12], [-1.36, 8.256, 20.495], [2.591, 5.392, 20.204], [-2.842, 3.546, 20.271], [-4.02, 7.246, 20.318], [-1.983, 5.873, 20.425], [-3.388, 9.682, 20.057], [-1.082, 2.001, 20.726], [-4.308, 11.606, 22.527], [-1.361, 4.092, 22.21], [-2.936, 7.652, 22.546], [1.626, 7.538, 22.78], [-3.613, 5.151, 22.445], [-4.908, 9.186, 22.241], [-0.914, 6.339, 22.631], [-2.35, 10.141, 22.348], [0.478, 2.564, 22.519], [-5.573, 6.745, 22.426], [1.107, 5.016, 22.477], [-0.631, 8.606, 23.056]]}, "structure_relaxed_in_r2scan": {"lattice_angstrom": [[4.002, 5.66, 0.0], [-8.005, 5.66, 0.0], [-0.364, 2.929, 41.187]], "species": ["Ga", "Ga", "Ga", "Ni", "Ni", "Ni", "Ni", "Ta", "Ta", "Ta", "Ni", "Ni", "Ni", "Ni", "Ni", "Ta", "Ta", "Ga", "Ni", "Ga", "Ga", "Ta", "Ni", "Ni", "Be", "Be", "Ni", "Te", "Te", "Te", "Te", "Te", "Te", "Be", "Be", "Be", "Be", "Be", "Be", "Te", "Te", "Te", "Te", "Te", "Te", "Be", "Be", "Be", "Te", "Te", "Te", "Be", "Be", "Be", "Te", "Te", "Te", "Be", "Be", "Be", "Te", "Te", "Te", "Be", "Be", "Be", "Te", "Te", "Te", "Be", "Be", "Be", "Te", "Te", "Te", "Be", "Be", "Be", "Te", "Te", "Te", "Be", "Be", "Be", "Te", "Te", "Te", "Be", "Be", "Be", "Be", "Be", "Be", "Te", "Te", "Te", "Te", "Te", "Te", "Ta", "Ta", "Ta", "Ni", "Ni", "Ni", "Ga", "Ni", "Ni", "Ga", "Ga", "Ni", "Ni", "Ni", "Ni", "Ni", "Ni", "Ni", "Ga", "Ga", "Ga", "Ta", "Ta", "Ta", "Ni", "Ni", "Ni", "Ta", "Ta", "Ta", "Ga", "Ga", "Ga", "Ni", "Ni", "Ni", "Ni", "Ni", "Ni", "Ta", "Ta", "Ta", "Ga", "Ga", "Ga", "Ni", "Ni", "Ni"], "cartesian_positions_angstrom": [[-4.017, 4.32, -16.757], [-5.255, 8.214, -16.558], [1.021, 6.221, -16.202], [-2.059, 2.752, -16.608], [-3.303, 6.847, -16.813], [-0.888, 7.645, -16.684], [-5.775, 5.98, -16.812], [-0.025, 1.326, -16.533], [-1.597, 5.193, -16.031], [-2.635, 9.353, -16.176], [3.034, 4.772, -15.926], [0.637, 3.806, -16.236], [2.342, 6.745, -14.387], [-6.532, 7.689, -14.519], [-4.225, 8.447, -14.298], [-3.636, 2.915, -14.472], [-4.555, 5.862, -14.557], [-2.135, 7.272, -14.344], [-0.029, 6.005, -13.888], [-0.746, 3.177, -14.334], [-7.475, 5.602, -14.158], [1.831, 4.399, -13.833], [-2.188, 4.945, -13.516], [-2.045, 9.559, -13.542], [1.332, 7.103, -12.47], [-5.497, 7.673, -12.524], [-0.77, 7.761, -12.302], [-4.112, 4.509, -12.023], [-0.176, 4.424, -11.826], [-4.087, 9.747, -11.88], [-6.023, 7.046, -10.107], [2.016, 7.061, -10.043], [-1.968, 7.127, -10.013], [-4.019, 11.314, -9.93], [-3.978, 5.758, -9.861], [-0.008, 5.758, -9.78], [-6.001, 8.479, -8.038], [-2.0, 2.841, -8.016], [-1.991, 8.491, -8.009], [-3.993, 4.242, -7.986], [-4.0, 9.888, -7.978], [0.01, 4.21, -7.947], [-2.001, 7.075, -6.004], [-6.004, 7.075, -6.004], [-2.001, 1.415, -6.004], [-4.002, 5.66, -6.004], [-8.005, 5.66, -6.004], [0.0, 5.66, -6.004], [-4.002, 4.245, -4.002], [-4.002, 9.905, -4.002], [0.0, 4.245, -4.002], [-2.001, 8.49, -4.002], [-6.004, 8.49, -4.002], [-2.001, 2.83, -4.002], [-2.001, 7.075, -2.001], [-6.004, 7.075, -2.001], [-2.001, 1.415, -2.001], [-4.002, 5.66, -2.001], [-8.005, 5.66, -2.001], [0.0, 5.66, -2.001], [-4.002, 4.245, 0.0], [-4.002, 9.905, 0.0], [0.0, 4.245, 0.0], [-2.001, 8.49, 0.0], [-6.004, 8.49, 0.0], [-2.001, 2.83, 0.0], [-2.001, 7.075, 2.001], [-6.004, 7.075, 2.001], [-2.001, 1.415, 2.001], [-4.002, 5.66, 2.001], [-8.005, 5.66, 2.001], [0.0, 5.66, 2.001], [-4.002, 4.245, 4.002], [-4.002, 9.905, 4.002], [0.0, 4.245, 4.002], [-2.001, 8.49, 4.002], [-6.004, 8.49, 4.002], [-2.001, 2.83, 4.002], [-2.001, 7.075, 6.004], [-6.004, 7.075, 6.004], [-2.001, 1.415, 6.004], [-4.002, 5.66, 6.004], [-8.005, 5.66, 6.004], [0.0, 5.66, 6.004], [-4.0, 4.217, 7.992], [-4.002, 9.886, 7.994], [-0.0, 4.222, 7.996], [-2.003, 8.464, 8.049], [-6.002, 8.466, 8.047], [-2.0, 2.798, 8.057], [-3.997, 6.029, 9.522], [-0.0, 0.376, 9.532], [0.0, 6.035, 9.53], [-5.995, 7.156, 10.125], [-2.003, 7.161, 10.135], [2.0, 7.157, 10.15], [-1.608, 10.28, 13.829], [-0.587, 6.434, 13.962], [0.422, 2.434, 13.727], [-1.35, 8.347, 15.881], [-6.544, 6.448, 15.712], [0.21, 4.418, 15.659], [-5.703, 8.785, 15.528], [-4.443, 5.032, 16.163], [-3.404, 9.718, 15.618], [-3.853, 7.266, 15.897], [0.707, 6.877, 16.244], [-1.877, 5.896, 16.179], [-2.638, 3.542, 16.029], [2.674, 5.516, 15.726], [-0.798, 2.086, 16.058], [-2.589, 7.747, 18.152], [-0.987, 4.111, 17.734], [-3.957, 11.629, 17.796], [-0.167, 8.69, 18.056], [-5.208, 6.783, 18.129], [1.396, 5.078, 17.991], [-2.022, 10.192, 17.985], [0.858, 2.61, 17.776], [-0.58, 6.388, 18.377], [-4.582, 9.234, 17.732], [-3.175, 5.304, 18.277], [2.107, 7.526, 18.348], [-4.96, 4.993, 20.206], [-5.803, 8.766, 19.787], [0.549, 6.632, 20.615], [-6.909, 6.597, 20.186], [-0.041, 4.152, 20.101], [-1.394, 8.227, 20.461], [2.573, 5.399, 20.156], [-2.876, 3.505, 20.367], [-4.008, 7.228, 20.288], [-1.981, 5.84, 20.519], [-3.396, 9.711, 20.006], [-1.102, 1.98, 20.791], [-4.331, 11.578, 22.528], [-1.366, 4.103, 22.284], [-2.927, 7.654, 22.558], [1.623, 7.535, 22.851], [-3.654, 5.179, 22.45], [-4.931, 9.144, 22.172], [-0.903, 6.334, 22.711], [-2.375, 10.13, 22.287], [0.458, 2.554, 22.539], [-5.654, 6.73, 22.477], [1.136, 5.008, 22.52], [-0.623, 8.604, 23.037]]}}], "notes_on_the_results": {"notes": ["in cells 1 and 3 the two interfaces together are rich in the semiconductor's anions, as the search could choose among a face's endings and add atoms; a real contact with fewer to draw on could have another barrier", "the search could add or remove atoms at the chemical potentials given, as if from a reservoir, and the interface energy includes what that gained; had the two crystals been their only source, with pure elements left over, the same cells would give 1.39 J/m², or less if those elements reacted in turn"]}, "run_times": ["structure search with the learned potential PET-MAD, 3 runs (100 to 152 atoms): 596 to 840 s each on 16 vCPUs (AMD EPYC).", "r²SCAN relaxation in our DFT code, 3 runs (100 to 152 atoms): 124 to 433 s each on 16 vCPUs (AMD EPYC).", "r²SCAN single point in our DFT code (100 atoms): 588 s on 16 vCPUs (Intel Xeon).", "r²SCAN single point in our DFT code, 2 runs (147 to 152 atoms): 184 to 311 s each on 16 vCPUs (AMD EPYC)."]}